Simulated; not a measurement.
{"material": "PdGe on CdTe(001)", "family": "semiconductors under one contact", "design": {"semiconductor": "CdTe", "face": "(001)", "contact": "PdGe"}, "name": "PdGe on CdTe(001)", "semiconductor": "CdTe", "semiconductor_face": "(001)", "contact": "PdGe", "contact_structure": "MnP type", "contact_space_group": "Pnma", "spin": "none, so any magnetic order is left out", "terminating_element": null, "segregated_element": null, "method": "Periodic cells of alternating semiconductor and contact, each with two interfaces and its own orientation of the contact, which takes the strain. The learned potential PET-MAD chose each cell's endings and arrangement. Our DFT code then relaxed all but the semiconductor's middle in r²SCAN (PAW, 480 eV). A barrier joins r²SCAN's Fermi level to the bulk's HSE06 band edges through the electrostatic potential in that middle, with spin–orbit coupling in the valence edge. It and the interface energy are means of the cell's two interfaces. The interface energy is against the bulk semiconductor and the strained contact, whose strain energy is the learned potential's, at the chemical potentials given, which are in the middle of any range that is left free, and against the pure element for any added atoms. That with no reservoir has each cell at the potentials that favour it least, of those that the two crystals allow. A relaxation has settled once its forces are under 0.12 eV/Å and the next step promises under 0.03 eV, or once they are under 0.35 eV/Å and two steps have gained under 0.03 eV.", "check_against_measurements": {"summary": "The calculated electron barriers were compared with 84 published values, for cleanly laid metals and a few silicides on 16 semiconductors, and their difference between two semiconductors under one contact was 0.42 eV off (root mean square), or 0.38 eV without two partly finished cases. Diamond, SiC, GaN and ZnO were then set aside, as their barriers had been 0.6 to 1.2 eV off in separate checks of changing the contact, and on the other eleven it was 0.30 eV off, against 0.58 eV for predicting none, with barriers that were 0.16 eV too low on average, and nearly 0.4 eV on ZnS, ZnTe and CdTe. The difference between two contacts on one III–V crystal was worse than predicting none, and so was that between two nitrides or other such compounds on Si or Ge. On Ge, counting a later comparison, six of the seven contacts that were calculated under 0.35 eV measure 0.49 to 0.60. The ordered alloys, InAs, GaSb, AlSb, AlP, BP, BAs, BeTe, CdSe, the polar faces of CdS, compound contacts on any of these but Si and Ge, hole barriers, interface energies and the effect of changing the face are unchecked.", "properties": {"electron barrier": {"bar": "missed, with an error in a change of 0.42 eV, against a bar of 0.40 and 1.50 for predicting no change, once two partly finished cases are counted", "least_change_taken_as_resolved": "0.45 eV"}}, "failed": {"a barrier's change between two contacts on one III–V crystal": "an error in a change of 0.22 eV, against a bar of 0.40 and 0.17 for predicting no change", "a barrier's change between two nitrides or other such compounds on Si or Ge": "an error in a change of 0.36 eV, against a bar of 0.40 and 0.26 for predicting no change"}}, "notes": ["with one cell, the barrier is that of the arrangement found, and another search could give a different one", "every interface is clean and at 0 K; the search lets the outer 3 to 4 Å of each crystal mix, which for a reactive metal can take up most or all of the contact, as that may be only 11 Å thick", "the search is short and can miss the lowest arrangement, and the barriers have no image lowering or band bending", "the k-mesh is shifted to leave out the zone's centre, so states at a band's very edge aren't sampled; a negative barrier means that the Fermi level lies in the band, and its size is rough", "VASP supplied the band edges' small steps from the k-mesh to the true extrema, and the spin–orbit shift"], "caution": "Some of these results are doubtful; see the notes after them.", "electron_barrier_eV": 0.41, "hole_barrier_eV": 0.83, "hse06_band_gap_eV": 1.24, "interface_energy_J_per_m2": 0.6, "interface_energy_with_no_reservoir_J_per_m2": 0.97, "values_are": "means over the cells", "cells_without_a_result": 0, "barrier_standard_error_eV": 0.14, "barrier_standard_error_is": "from the 0.14 eV by which such a contact's cells usually scatter", "chemical_potentials_against_the_elements_eV": {"Cd": -0.57, "Te": -0.57, "Pd": -0.42, "Ge": -0.42}, "cells": [{"contact_face": "(110)", "contact_strains_percent": [4.4, -3.3], "area_angstrom2": 43.0, "formula": "Cd14Ge16Pd18Te16", "electron_barrier_eV": 0.41, "hole_barrier_eV": 0.83, "interface_energy_J_per_m2": 0.6, "k_mesh": [4, 4, 1], "largest_force_eV_per_angstrom": 0.099, "relaxation_settled": true, "thickest_mixed_layer_angstrom": 0.0, "contact_atoms": 34, "contact_atoms_over_3.6_angstrom_from_the_semiconductors": 26, "structure_from_the_learned_potential": {"lattice_angstrom": [[4.639, 4.639, 0.0], [-4.639, 4.639, 0.0], [0.149, 4.421, 38.067]], "species": ["Pd", "Pd", "Ge", "Ge", "Pd", "Pd", "Ge", "Ge", "Pd", "Pd", "Te", "Te", "Cd", "Cd", "Te", "Te", "Cd", "Cd", "Te", "Te", "Cd", "Cd", "Te", "Te", "Cd", "Cd", "Te", "Te", "Cd", "Cd", "Te", "Te", "Cd", "Cd", "Te", "Te", "Cd", "Cd", "Te", "Te", "Pd", "Pd", "Ge", "Ge", "Pd", "Pd", "Ge", "Ge", "Pd", "Pd", "Ge", "Ge", "Pd", "Pd", "Ge", "Ge", "Pd", "Pd", "Ge", "Ge", "Pd", "Pd", "Ge", "Ge"], "cartesian_positions_angstrom": [[1.251, 3.548, -16.084], [-3.42, 3.485, -16.048], [2.355, 5.952, -15.328], [-1.078, 8.046, -14.938], [0.104, 1.124, -14.724], [-0.008, 5.74, -14.668], [-2.3, 4.719, -14.088], [0.25, 3.385, -13.686], [-2.029, 2.475, -13.078], [-2.258, 6.947, -13.035], [2.395, 4.722, -11.658], [-2.338, 4.643, -11.263], [0.179, 4.659, -9.884], [4.505, 4.601, -9.769], [0.013, 2.338, -8.224], [0.005, 6.927, -8.175], [-2.293, 2.331, -6.555], [2.309, 2.309, -6.55], [-2.32, 4.639, -4.92], [2.32, 4.639, -4.92], [4.639, 4.639, -3.28], [0.0, 4.639, -3.28], [0.0, 2.32, -1.64], [0.0, 6.959, -1.64], [2.32, 6.959, 0.0], [2.32, 2.32, 0.0], [-2.32, 4.639, 1.64], [2.32, 4.639, 1.64], [4.639, 4.639, 3.28], [0.0, 4.639, 3.28], [0.0, 2.32, 4.92], [0.0, 6.959, 4.92], [2.333, 6.962, 6.556], [2.312, 2.282, 6.548], [2.28, 4.621, 8.172], [-2.314, 4.629, 8.225], [-0.05, 9.123, 9.773], [0.012, 4.796, 9.874], [0.01, 2.279, 11.26], [0.078, 7.006, 11.652], [2.303, 2.334, 13.041], [-2.152, 2.567, 13.067], [-1.244, 4.843, 13.685], [0.076, 2.27, 14.104], [1.111, 4.574, 14.671], [-3.502, 4.678, 14.729], [3.417, 3.494, 14.948], [1.338, 6.931, 15.323], [-1.078, 5.822, 16.093], [3.501, 5.778, 16.081], [0.003, 3.55, 16.637], [-3.396, 5.692, 17.022], [2.371, 3.418, 17.486], [-2.323, 3.411, 17.475], [-0.018, 6.936, 18.088], [2.533, 5.724, 18.475], [0.143, 4.568, 19.006], [-4.497, 4.577, 19.046], [1.292, 2.324, 19.605], [-2.131, 4.401, 19.981], [-1.012, 6.737, 20.583], [-1.005, 2.148, 20.594], [1.261, 5.648, 21.051], [3.77, 4.419, 21.424]]}, "structure_relaxed_in_r2scan": {"lattice_angstrom": [[4.639, 4.639, 0.0], [-4.639, 4.639, 0.0], [0.061, 4.482, 38.011]], "species": ["Pd", "Pd", "Ge", "Ge", "Pd", "Pd", "Ge", "Ge", "Pd", "Pd", "Te", "Te", "Cd", "Cd", "Te", "Te", "Cd", "Cd", "Te", "Te", "Cd", "Cd", "Te", "Te", "Cd", "Cd", "Te", "Te", "Cd", "Cd", "Te", "Te", "Cd", "Cd", "Te", "Te", "Cd", "Cd", "Te", "Te", "Pd", "Pd", "Ge", "Ge", "Pd", "Pd", "Ge", "Ge", "Pd", "Pd", "Ge", "Ge", "Pd", "Pd", "Ge", "Ge", "Pd", "Pd", "Ge", "Ge", "Pd", "Pd", "Ge", "Ge"], "cartesian_positions_angstrom": [[1.29, 3.532, -16.101], [-3.33, 3.445, -15.955], [2.4, 5.878, -15.34], [-1.02, 8.05, -14.926], [0.148, 1.138, -14.754], [0.036, 5.756, -14.616], [-2.267, 4.771, -14.039], [0.208, 3.38, -13.726], [-2.104, 2.466, -13.126], [-2.284, 7.011, -13.03], [2.337, 4.747, -11.655], [-2.383, 4.656, -11.271], [0.127, 4.659, -9.888], [4.47, 4.6, -9.783], [-0.008, 2.336, -8.219], [-0.011, 6.93, -8.169], [-2.309, 2.331, -6.559], [2.293, 2.309, -6.556], [-2.32, 4.639, -4.92], [2.32, 4.639, -4.92], [4.639, 4.639, -3.28], [0.0, 4.639, -3.28], [0.0, 2.32, -1.64], [0.0, 6.959, -1.64], [2.32, 6.959, 0.0], [2.32, 2.32, 0.0], [-2.32, 4.639, 1.64], [2.32, 4.639, 1.64], [4.639, 4.639, 3.28], [0.0, 4.639, 3.28], [0.0, 2.32, 4.92], [0.0, 6.959, 4.92], [2.331, 6.95, 6.562], [2.309, 2.274, 6.558], [2.29, 4.608, 8.172], [-2.308, 4.612, 8.223], [-0.043, 9.082, 9.795], [0.016, 4.741, 9.889], [0.025, 2.229, 11.281], [0.113, 6.945, 11.664], [2.379, 2.287, 13.047], [-2.155, 2.477, 13.132], [-1.236, 4.781, 13.74], [0.139, 2.281, 14.062], [1.134, 4.586, 14.641], [-3.482, 4.694, 14.765], [3.429, 3.518, 14.956], [1.272, 6.947, 15.355], [-1.083, 5.822, 16.125], [3.469, 5.84, 15.987], [-0.005, 3.562, 16.601], [-3.434, 5.701, 17.025], [2.379, 3.437, 17.478], [-2.32, 3.432, 17.507], [-0.012, 6.98, 18.088], [2.581, 5.728, 18.422], [0.137, 4.611, 18.935], [-4.48, 4.585, 19.109], [1.275, 2.39, 19.618], [-2.111, 4.436, 19.949], [-1.027, 6.77, 20.539], [-1.015, 2.192, 20.564], [1.247, 5.66, 21.012], [3.733, 4.448, 21.433]]}}], "notes_on_the_results": {"notes": ["in cell 1 the two interfaces together are rich in the semiconductor's anions, as the search could choose among a face's endings and add atoms; a real contact with fewer to draw on could have another barrier", "the search could add or remove atoms at the chemical potentials given, as if from a reservoir, and the interface energy includes what that gained; had the two crystals been their only source, with pure elements left over, the same cells would give 0.97 J/m², or less if those elements reacted in turn", "the calculated gap is 0.2 to 0.4 eV narrower than the measured one"]}, "run_times": ["structure search with the learned potential PET-MAD, 2 runs (64 to 148 atoms): 653 to 910 s each on 16 vCPUs (AMD EPYC, Intel Xeon).", "r²SCAN relaxation in our DFT code (64 atoms): 58 s on 16 vCPUs (AMD EPYC).", "r²SCAN single point in our DFT code (64 atoms): 140 s on 16 vCPUs (AMD EPYC)."]}